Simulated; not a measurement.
{"formula": "AgMgGaF6", "space_group": "P-31c", "property": "band gap under pressure", "method": {"name": "r²SCAN, from cells of slightly less and more volume with the shape and atoms relaxed, at 0 K", "program": "dft", "known_error": "In our tests of r²SCAN on nine mostly stiff crystals without moments, the gap's dE/d ln V was on average 1.0 eV from the measured one and its dE/dP 7 meV per GPa, though a soft crystal's error per GPa can be many times that."}, "notes": ["The remaining notes are on the crystal's structure and ground state.", "r²SCAN puts Cu's and Ag's filled d levels too high, so such a compound's gap is typically 1 to 2 eV too narrow, and can close."], "structure": {"cell": {"a": 5.202, "c": 10.284}, "sites": [["Ag", "2b", 0, 0, 0], ["Mg", "2c", "1/3", "2/3", 0.25], ["Ga", "2d", "2/3", "1/3", 0.25], ["F", "12i", 0.0132, 0.3806, 0.6482]], "relaxed_in": "r²SCAN", "starting_structure": "a calculated one from the Alexandria database"}, "values": {"gap_slope_with_pressure_meV_per_GPa": -55.2, "gap_slope_with_log_volume_eV": 2.74, "least_direct_gap_slope_with_log_volume_eV": 2.74, "hydrostatic_bulk_modulus_GPa": 49.7}, "ground_state": {"method": "r²SCAN", "program": "dft", "energy_above_hull_meV_per_atom": 28, "band_gap_eV": 2.98, "magnetic_order": "none"}, "notes_on_the_results": {"notes": ["With 2% less and more volume (steps of 0.02 in ln V), and the shape and atoms relaxed, the pressure changes by +1.03 and −0.95 GPa, which is a bulk modulus of 49.7 GPa. Each 1% of volume changes a by 0.10% and c by 0.80%.", "The r²SCAN gap changes by −53 meV when squeezed and by +56 meV when stretched, so dE/d ln V is 2.74 eV and dE/dP is −55.2 meV per GPa.", "The gap stays direct, so the least direct gap has nearly the same slope."]}, "run_times": {"this_property": ["r²SCAN relaxation in a fixed cell, 5 runs (18 atoms, 196 k-points): from 7 s (1 step) to 14 s (3 steps) on 16 vCPUs (AMD EPYC), summing to 54 s.", "r²SCAN single point with band energies, 3 runs (18 atoms, 48 k-points): from 13 s (bands at 30 k-points) to 16 s (bands at 28 k-points) on 4 vCPUs (AMD EPYC), summing to 43 s.", "Together these used 17 vCPU-minutes."]}}